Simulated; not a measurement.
{"series": "Mn adatoms on monolayer h-BN, under strain", "what_changes": "the biaxial strain", "about": "These values are gathered from the members' own records, and the series may have further members that aren't given here. A pair of members is compared in the methods that have both. The methods disagree on it if two put it in opposite orders, each by more than any stated margin, and it's otherwise too close to tell if one is within that margin. Signs are counted likewise. A percentage is null where the mean size is within the margin. Agreement between methods doesn't show that they're right.", "quantities": [{"quantity": "barrier for hopping, in the easiest direction, in eV", "methods_and_checks": ["Plane-wave PAW in the DFT code. Sites and paths were searched on a learned potential that was corrected to each member's first method, and were converged in every semilocal one, while any hybrid's values are single points. A barrier for hopping is the highest saddle on the lowest route that was found from the adatom's lowest site to a copy of it, less that site's energy. On flat faces, mostly of metals, r²SCAN+rVV10's barriers have a median error of 26% against 87 measurements, which misses our mark of 20%. Only 9 of them weren't on metals."], "members": [{"member": "no strain", "note": "Its own record lists a doubt.", "r²SCAN+rVV10": 0.002, "PBEsol": 0.003, "HSE06": 0.013}, {"member": "1.5% of biaxial tension", "note": "Its own record lists a doubt.", "HSE06": 0.002}, {"member": "3% of biaxial tension", "note": "Its own record lists a doubt.", "r²SCAN+rVV10": 0.004, "HSE06": 0.026}]}, {"quantity": "adsorption energy, in eV", "methods_and_checks": ["Plane-wave PAW in the DFT code. Sites and paths were searched on a learned potential that was corrected to each member's first method, and were converged in every semilocal one, while any hybrid's values are single points. An adsorption energy is from the clean slab and the free atom, and is negative where the atom binds. Against 26 measured adsorption energies of metal atoms, nearly all on metals, r²SCAN+rVV10's median error is 26% (0.53 eV; always guessing the measured median gives 15%), and it binds too strongly in 21. That misses our mark of 10%."], "members": [{"member": "no strain", "note": "Its own record lists a doubt.", "r²SCAN+rVV10": -0.166, "rev-vdW-DF2": -0.16, "PBEsol": -0.082, "HSE06+D3(BJ)": -0.315}, {"member": "1.5% of biaxial tension", "note": "Its own record lists a doubt.", "r²SCAN+rVV10": -0.164, "HSE06+D3(BJ)": -0.305}, {"member": "3% of biaxial tension", "note": "Its own record lists a doubt.", "r²SCAN+rVV10": -0.163, "rev-vdW-DF2": -0.156, "HSE06+D3(BJ)": -0.297}]}]}